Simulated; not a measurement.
{"reaction": "GeMe3(OiPr) → GeMe3 + OiPr", "what": "Loss of OiPr from isopropoxytrimethylgermane as a radical, in the gas", "ligands": {"Me": "methyl", "OiPr": "isopropoxo"}, "about": "Each species is calculated as one uncharged molecule in vacuum, in its lowest form found, whatever its form in a real solid, liquid or vapour. Molecules are chosen to fill series, and some have never been made.", "series": ["Loss of OiPr from MMe3(OiPr) as a radical, in the gas", "Loss of X from GeMe3X as a radical, in the gas", "Loss of OiPr from Ge(OiPr)Z3 as a radical, in the gas"], "method": {"program": "The DFT code, in Gaussian basis sets, with all electrons and scalar relativity (X2C).", "structures": "Shapes, conformers and spins were searched with the learned potential OrbMol-v2. The lowest few of each spin were then relaxed in PBE0-D3(BJ), which also gave the harmonic vibrations. That used x2c-TZVPPall on C and H, and the energies' basis on other atoms.", "energies": "Single points on those structures, each with a search for lower electronic states, in x2c-TZVPPall (quadruple zeta from K on) with added diffuse functions, and with no counterpoise correction. Open shells are unrestricted, and so is a singlet where that lowers it. Each species has the spin that is lowest in ωB97M-V, which is the main method. ωB97M(2) is a double hybrid.", "CCSD(T)": "On restricted Hartree–Fock orbitals, in x2c-TZVPPall, plus MP2's change on going to x2c-QZVPPall with added diffuse functions. Hf to Hg instead have cc-pwCVTZ-PP and cc-pwCVQZ-PP, with core potentials. The valence is correlated, with any shells just under it, and the rest is frozen. It isn't extrapolated to a complete basis.", "thermal_terms": "An ideal gas at 1 bar, of rigid rotors with PBE0-D3(BJ)'s unscaled harmonic vibrations. The entropy of modes under about 100 cm⁻¹ is damped by Grimme's formula. Only one conformer counts, so entropies and free energies of floppy molecules are rough. All the methods share these terms, and the spin–orbit shift.", "charges_and_bond_orders": "Intrinsic charges and spin populations come from the DFT code's own form of intrinsic atomic orbitals, and bond orders are Wiberg–Mayer indices in similar orbitals.", "spin_orbit_coupling": "Only degenerate radicals' first-order lowering is counted, from their PBE0 orbitals, or for a free atom from the DFT code's built-in PBE atom."}, "check_against_measurements": "This reaction counts as unchecked, as the check had too few cases like it. On 36 measured main-group bond enthalpies (nearly all to H, halogens or alkyls, and none of them to Ga or In), ωB97M-V is off by a mean of 10 kJ/mol (3.1%), and passes the marks that were set beforehand.", "check_of_the_search": "Of 139 random reactions that were searched again, with 2.5 times the effort and other random starts, 0 of 263 species and 2 of 32 saddles came out over 4 kJ/mol lower. The largest fall in a barrier was 41 kJ/mol (13%). The reaction enthalpies moved by a mean of 0.1 kJ/mol (0.04%). That leaves out 1 whose repeat hadn't ended.", "products_less_reactants": {"enthalpy_at_298_K_kJ_per_mol": {"ωB97M-V": 393.5, "PBE0-D3(BJ)": 376.5, "r²SCAN-D4": 371.2, "ωB97M(2)": 404.8, "CCSD(T)": 407.1}, "agreement": "The 5 values agree on its sign. They span 36 kJ/mol, or 9% of ωB97M-V's.", "its_parts_kJ_per_mol": {"ωB97M-V electronic energy": 405.3, "spin–orbit shift": 0.0, "PBE0-D3(BJ) zero-point energy": -12.7, "heating to 298 K": 0.9}, "PBE0-D3(BJ)_entropy_at_298_K_J_per_mol_K": 180, "ωB97M-V_Gibbs_energy_at_1_bar_kJ_per_mol": {"298 K": 340, "500 K": 301, "700 K": 263}, "D3(BJ)_dispersion's_part_of_PBE0's_value_kJ_per_mol": 13.7}, "the_broken_bond_in_PBE0-D3(BJ)": {"ligand": "OiPr", "distances_Å": {"Ge–O": 1.789}, "bond_order": 0.76, "relaxed_force_constant_N_per_m": 356, "ligand's_intrinsic_charge_e": -0.45, "ligand's_Bader_charge_e": -0.67, "electronic_energy_to_part_the_unrelaxed_fragments_kJ_per_mol": 396, "their_relaxation_afterwards_kJ_per_mol": {"the rest": -3, "the ligand": -6}}, "ceilings_on_the_rate": {"method": "A rough ceiling, as no path was searched: the equilibrium constant, times the rate at which the two products would rejoin if every collision of hard spheres 5 Å across did so, and at most kT/h. A barrier to rejoining, a change of spin or the need to line up makes the real rate lower, perhaps by powers of ten. It's the forward rate alone, in the high-pressure limit, so a small molecule at a reactor's pressure can be far slower, and a surface far faster. The rates aren't checked against measurements, and an error of 10 kJ/mol changes one 8-fold at 300 °C. The methods share their entropies, whose error can be tenfold too, and isn't in the spread.", "200 °C": {"log10_of_the_rate_per_s": {"ωB97M-V": -24.1, "PBE0-D3(BJ)": -22.2, "r²SCAN-D4": -21.6, "ωB97M(2)": -25.3, "CCSD(T)": -25.6}, "spread_across_methods_in_powers_of_ten": 4.0, "in_ωB97M-V": {"set_by": "the products' parting", "ΔH_kJ_per_mol": 392, "log10_of_the_prefactor_of_exp(−ΔH/RT)_per_s": 19.2}}, "300 °C": {"log10_of_the_rate_per_s": {"ωB97M-V": -16.5, "PBE0-D3(BJ)": -14.9, "r²SCAN-D4": -14.4, "ωB97M(2)": -17.5, "CCSD(T)": -17.7}, "spread_across_methods_in_powers_of_ten": 3.3, "in_ωB97M-V": {"set_by": "the products' parting", "ΔH_kJ_per_mol": 391, "log10_of_the_prefactor_of_exp(−ΔH/RT)_per_s": 19.2}}, "400 °C": {"log10_of_the_rate_per_s": {"ωB97M-V": -11.1, "PBE0-D3(BJ)": -9.8, "r²SCAN-D4": -9.4, "ωB97M(2)": -12.0, "CCSD(T)": -12.2}, "spread_across_methods_in_powers_of_ten": 2.8, "in_ωB97M-V": {"set_by": "the products' parting", "ΔH_kJ_per_mol": 390, "log10_of_the_prefactor_of_exp(−ΔH/RT)_per_s": 19.1}}}, "species": [{"species": "GeMe3(OiPr)", "name": "isopropoxytrimethylgermane", "formula": "C6H16GeO", "spin": "singlet", "starts_relaxed": {"by the learned potential": 32, "by DFT, until clearly higher": 2}, "in_PBE0-D3(BJ)": {"bonds_to_the_centre": [{"ligand": "Me", "count": 1, "distances_Å": {"Ge–C": 1.935}, "bond_order": 0.91, "relaxed_force_constant_N_per_m": 271, "ligand's_intrinsic_charge_e": -0.24}, {"ligand": "Me", "count": 2, "distances_Å": {"Ge–C": 1.946}, "bond_order": 0.88, "relaxed_force_constant_N_per_m": 258, "ligand's_intrinsic_charge_e": -0.26}, {"ligand": "OiPr", "count": 1, "distances_Å": {"Ge–O": 1.789}, "bond_order": 0.76, "relaxed_force_constant_N_per_m": 356, "ligand's_intrinsic_charge_e": -0.45}], "angles_degrees": {"C–Ge–C": [111, 113], "C–Ge–O": [103, 108]}, "centre's_charge_e": {"intrinsic": 1.21, "Bader": 1.83}, "dipole_moment_D": 1.49, "highest_filled_level_eV": -7.13, "orbital_gap_eV": 6.83, "zero_point_energy_kJ_per_mol": 545.8, "entropy_at_298_K_J_per_mol_K": 474, "strongest_harmonic_infrared_bands_[cm⁻¹,km/mol]": [[672, 49], [836, 170], [1021, 107], [1160, 104], [3128, 102]], "atoms_Å": "Ge 0.000 0.000 0.000; C -0.203 -0.059 1.924; H 0.737 -0.336 2.402; H -0.511 0.919 2.293; H -0.964 -0.791 2.195; C 1.267 1.359 -0.579; H 0.993 2.327 -0.159; H 2.276 1.107 -0.249; H 1.273 1.439 -1.667; C 0.439 -1.735 -0.766; H 1.434 -2.050 -0.445; H 0.431 -1.688 -1.855; H -0.285 -2.483 -0.443; C -2.359 2.002 -2.261; C -1.865 0.599 -1.965; C -2.864 -0.459 -2.393; O -1.624 0.480 -0.577; H -1.616 2.741 -1.957; H -3.278 2.194 -1.703; H -2.565 2.132 -3.325; H -0.934 0.440 -2.533; H -3.797 -0.329 -1.841; H -3.079 -0.389 -3.462; H -2.480 -1.458 -2.182"}}, {"species": "GeMe3", "name": "trimethylgermanium", "formula": "C3H9Ge", "spin": "doublet", "⟨S²⟩_in_ωB97M-V": 0.751, "starts_relaxed": {"by the learned potential": 16, "by DFT, until clearly higher": 1}, "in_PBE0-D3(BJ)": {"bonds_to_the_centre": [{"ligand": "Me", "count": 3, "distances_Å": {"Ge–C": 1.962}, "bond_order": 0.94, "relaxed_force_constant_N_per_m": 238, "ligand's_intrinsic_charge_e": -0.24}], "angles_degrees": {"C–Ge–C": [110]}, "centre's_charge_e": {"intrinsic": 0.71, "Bader": 1.12}, "centre's_intrinsic_spin_population": 0.85, "dipole_moment_D": 0.63, "highest_filled_level_eV": -5.24, "orbital_gap_eV": 3.33, "zero_point_energy_kJ_per_mol": 285.1, "entropy_at_298_K_J_per_mol_K": 354, "strongest_harmonic_infrared_bands_[cm⁻¹,km/mol]": [[592, 64], [840, 120], [3043, 33], [3132, 24], [3158, 20]], "atoms_Å": "Ge 0.000 0.000 0.000; C 1.305 0.403 -1.408; H 0.815 0.469 -2.379; H 1.784 1.363 -1.193; H 2.074 -0.368 -1.454; C -1.364 1.409 0.058; H -0.885 2.368 0.274; H -2.096 1.201 0.838; H -1.881 1.484 -0.898; C 0.912 -0.106 1.733; H 1.391 0.853 1.950; H 1.676 -0.882 1.718; H 0.201 -0.328 2.529"}}, {"species": "OiPr", "name": "isopropoxyl radical", "formula": "C3H7O", "smiles": "CC(C)[O]", "spin": "doublet", "⟨S²⟩_in_ωB97M-V": 0.754}], "run_times": ["search over shapes, conformers and spins, with the learned potential OrbMol-v2, 3 runs (11 to 24 atoms): 14 to 222 s each on 4 vCPUs (AMD EPYC).", "PBE0-D3(BJ) relaxations and vibrations, in the DFT code (24 atoms): 260 s on 8 vCPUs (AMD EPYC).", "single points in four functionals, with PBE0's charges and bond orders, in the DFT code (24 atoms): 187 s on 8 vCPUs (AMD EPYC).", "PBE0-D3(BJ) relaxations and vibrations, in the DFT code, 2 runs (11 to 13 atoms): 35 to 67 s each on 4 vCPUs (AMD EPYC).", "single points in four functionals, with PBE0's charges and bond orders, in the DFT code, 2 runs (11 to 13 atoms): 49 to 63 s each on 4 vCPUs (AMD EPYC).", "CCSD(T) in a triple-zeta basis, and MP2 in a quadruple-zeta one, in the DFT code (24 atoms): 462 s on 32 vCPUs (AMD EPYC).", "CCSD(T) in a triple-zeta basis, and MP2 in a quadruple-zeta one, in the DFT code (13 atoms): 96 s on 16 vCPUs (AMD EPYC).", "CCSD(T) in a triple-zeta basis, and MP2 in a quadruple-zeta one, in the DFT code (11 atoms): 95 s on 8 vCPUs (AMD EPYC).", "PBE0-D3(BJ) single points of the two unrelaxed fragments, in the DFT code (13 atoms): 11 s on 8 vCPUs (AMD EPYC)."]}